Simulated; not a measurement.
{"formula": "Cs2KAsO4", "space_group": "P2_1/m", "property": "electric field gradients and quadrupole couplings", "method": {"name": "r²SCAN", "program": "dft", "known_error": "In our tests on 74 crystals, 83 quadrupole couplings of various elements lay typically 10% from the measured ones, and within 25% four times in five, though small ones can be far off."}, "notes": ["The gradients are for atoms at rest. Vzz is the tensor's principal value of largest size. A coupling is the size of eQVzz/h, for the isotope's tabulated quadrupole moment Q (Stone, IAEA, INDC(NDS)-0833, 2021). A site's number counts its element's sites in the structure's order.", "The remaining notes are on the crystal's structure and ground state.", "The gap in r²SCAN is typically 20 to 30% too narrow, by our tests."], "structure": {"cell": {"a": 6.567, "b": 6.413, "c": 8.231, "beta": 91.57}, "sites": [["Cs", "2e", 0.1079, 0.25, 0.1794], ["Cs", "2e", 0.6857, 0.25, 0.494], ["K", "2e", 0.6212, 0.25, 0.9673], ["As", "2e", 0.1909, 0.25, 0.737], ["O", "2e", 0.1971, 0.25, 0.5315], ["O", "2e", 0.9474, 0.25, 0.802], ["O", "4f", 0.3127, 0.0351, 0.8137]], "relaxed_in": "r²SCAN", "starting_structure": "a guess, made by putting other elements into another crystal's structure, and relaxing or resizing it with learned potentials"}, "values": {"sites": {"Cs1": {"Vzz_1e21_V_per_m2": 10.9, "asymmetry": 0.35, "isotope": "133Cs", "quadrupole_coupling_size_MHz": 0.905, "highest_NQR_line_MHz": 0.192}, "Cs2": {"Vzz_1e21_V_per_m2": -5.92, "asymmetry": 0.8, "isotope": "133Cs", "quadrupole_coupling_size_MHz": 0.491, "highest_NQR_line_MHz": 0.098}, "K": {"Vzz_1e21_V_per_m2": -1.88, "asymmetry": 0.59, "isotope": "39K", "quadrupole_coupling_size_MHz": 2.74, "highest_NQR_line_MHz": 1.44}, "As": {"Vzz_1e21_V_per_m2": -1.76, "asymmetry": 0.38, "Vzz_axis": "towards a neighbouring O", "isotope": "75As", "quadrupole_coupling_size_MHz": 13.3, "highest_NQR_line_MHz": 6.79}, "O1": {"Vzz_1e21_V_per_m2": 12.3, "asymmetry": 0.01, "isotope": "17O", "quadrupole_coupling_size_MHz": 7.6, "highest_NQR_line_MHz": 2.28}, "O2": {"Vzz_1e21_V_per_m2": 12.0, "asymmetry": 0.05, "isotope": "17O", "quadrupole_coupling_size_MHz": 7.41, "highest_NQR_line_MHz": 2.22}, "O3": {"Vzz_1e21_V_per_m2": 11.6, "asymmetry": 0.04, "isotope": "17O", "quadrupole_coupling_size_MHz": 7.18, "highest_NQR_line_MHz": 2.15}}}, "ground_state": {"method": "r²SCAN", "program": "dft", "energy_above_hull_meV_per_atom": 0, "magnetic_order": "none"}, "notes_on_the_results": {"notes": ["By Löwdin's projections, As's p orbital along the axis of Vzz holds 0.69 electrons, and the two across it 0.68 each on average. These counts move charge from anions to cations, so they compare only between sites with like neighbours, and to about 0.03 electron. In our tests an imbalance of under 0.2 electron followed the gradient poorly."]}, "run_times": {"this_property": ["r²SCAN single point with electric field gradients (16 atoms, 120 k-points): 7 s on 16 vCPUs (Intel Xeon).", "r²SCAN single point (16 atoms, 120 k-points): 7 s on 16 vCPUs (AMD EPYC).", "Together these used 3.7 vCPU-minutes."]}}